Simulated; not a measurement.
{"formula": "Tm3B5O12", "space_group": "Pmna", "property": "point defect", "of": {"defect": "Cl on O's site", "site": ["O", "4h", 0, 0.2417, 0.9301]}, "method": {"name": "r²SCAN supercell at one k-point, searched from several starting structures in PBEsol, relaxed in VASP, given its energies by single points in our DFT code, corrected for its size, and set against HSE06's band edges", "program": "VASP 6.6.1 for the supercells' structures, with our DFT code for their energies, our DFT code for the band edges and the permittivity, and pydefect 0.10.1 for the correction", "known_error": "Twenty donors' levels were 0.15 eV from measured ones on average, but the seven deeper than 0.1 eV were 0.4 off and the worst 1.4; formation energies were 0.5 eV off for Schottky and Frenkel pairs, nearly all in halides, and a like calculation of neutral oxygen vacancies was 0.8 eV off. All those tests but the oxygen vacancies' had VASP's energies for the supercells, and not our DFT code's. The cells weren't relaxed again in our DFT code, which would usually change the energies only slightly."}, "notes": ["Aligned by the mean electrostatic potential, HSE06's valence-band top lies 0.82 eV below r²SCAN's, and its conduction-band bottom 0.38 eV above r²SCAN's, whose gap is 5.97 eV with the supercell's settings. The 4f electrons of Tm are held in the core, so any band edge, level or trapping that they would bring is left out. Unless it is said below, a deep level stays put while those edges move, so its depth changes by that edge's shift.", "The remaining notes are on the crystal's structure and ground state.", "The measured crystal that matches it was made under high pressure, and may be only metastable at normal pressure.", "Tm is calculated as trivalent, with its 4f electrons held in the core, so their moment and levels are left out. Its PAW file is pslibrary's, regenerated with an added f projector that was set by agreement with VASP.", "The gap in r²SCAN is usually too narrow, but the 4f levels that are left out, above all Pr's and Tb's, can really lie inside a wide gap, and make the real one narrower still."], "caution": "Some of these results are doubtful; see the notes after them.", "values": {"host_band_gap_eV": 7.17, "stable_charges": [1, -1], "transition_levels": [{"charges": "+1/-1", "above_valence_band_eV": 5.91, "below_conduction_band_eV": 1.26}], "formation_energy_with_fermi_level_at_valence_band_top_eV": {"+1": -1.26, "-1": 10.56}, "formation_energy_with_fermi_level_in_mid_gap_eV": 2.33, "growth_for_these_energies": {"favours_the_defect": "most", "chemical_potentials_from_elements_at_0_K_eV": {"Cl": -2.05, "O": -4.21}, "in_equilibrium_with": ["the phases into which the crystal would decompose, in its place", "solid TmB₃O₆ from the Materials Project", "solid B₆O from the Materials Project", "solid Tm₂B₂O₅Cl₂ (structure by analogy)"]}}, "structure": {"cell": {"a": 12.738, "b": 4.569, "c": 12.42}, "sites": [["Tm", "4e", 0.1323, 0, 0], ["Tm", "8i", 0.1354, -0.0019, 0.3065], ["B", "4f", 0.3384, 0.5, 0], ["B", "4h", 0, 0.4567, 0.6263], ["B", "4h", 0, 0.4626, 0.8506], ["B", "8i", 0.2019, 0.4678, 0.1509], ["O", "4g", 0.25, 0.3402, 0.25], ["O", "4h", 0, 0.2417, 0.9301], ["O", "4h", 0, 0.2399, 0.3602], ["O", "4h", 0, 0.3034, 0.7386], ["O", "8i", 0.095, 0.3392, 0.1452], ["O", "8i", 0.0959, 0.3346, 0.5743], ["O", "8i", 0.2042, 0.2212, 0.8483], ["O", "8i", 0.2332, 0.3085, 0.4356]], "relaxed_in": "r²SCAN", "starting_structure": "a measured one from the Crystallography Open Database"}, "ground_state": {"method": "r²SCAN", "program": "our DFT code", "energy_above_hull_meV_per_atom": 5, "magnetic_order_without_4f_moments": "none"}, "notes_on_the_results": {"notes": ["Charges from +1 to −1 were calculated, in a supercell of 160 atoms whose images lie 9.1 Å apart. There, at one mean-value k-point, away from Γ, VASP relaxed twelve defect structures with PBEsol, and then, with r²SCAN, the best at each charge that the defect held. A relaxation stops, often at its first step in the second functional, once it is predicted to gain under 4 meV more in the first or 8 meV in the second, and that gain is counted. One that runs out of steps may have up to 50 meV left. The size correction (after Kumagai and Oba) uses a static permittivity of 9.5 to 9.9 by axis. Of three sites it is on the one that is lowest at a charge of +1, by 0.47 and 2.83 eV in PBEsol. Its other charges were started only there, and on another site its levels may differ. Of the eight sites that O has, only three were calculated.", "The formation energies and levels are from single points in our DFT code with r²SCAN, at the same k-point, on the structures that VASP relaxed: the perfect cell's and the defect's at charges of +1, 0 and −1, and also as the trapped electron distorts it. The elements' energies are our DFT code's too, as the chemical potentials are. The structures, the spins, the orbitals that decide which states count and the relaxation that follows a capture are VASP's. So are r²SCAN's own gap and band edges above. Our DFT code holds the 4f electrons of Tm in the core too, with an f projector that was set by agreement with VASP.", "The level (+1/−1) takes more than one electron at once (negative U), and there the charge 0 lies 0.26 eV higher with its electron self-trapped (and its self-interaction taken out).", "At a charge of +1, it has 1 B at 1.89 Å and 2 Tm at 2.46 Å, where O had 1 B at 1.41 Å and 2 Tm at 2.19 Å. At a charge of −1, it has 2 Tm at 2.40 Å, 6 O at 2.59 to 2.86 Å and 1 B at 2.61 Å, where O had 1 B at 1.41 Å, 2 Tm at 2.19 Å and 6 O at 2.40 to 2.81 Å, and one B atom has moved 1.2 Å away from the defect's site.", "These energies put the crystal 5 meV per atom above its competing phases of other formulas, which is within the functional's error, so it is taken as level with them, which narrows the chemical potentials' range or fixes them.", "The following capture's numbers are only for information, and aren't settled, since one of its two states is never stable. At a charge of 0 the defect can capture a hole from the valence-band top, which frees 6.16 eV. The atoms then move, by 2.1 amu^½ Å in mass-weighted distance, and give 0.77 eV to phonons, so the emission peaks at 5.39 eV. Of that relaxation, 0.30 eV is the correction for the cell's size, mostly for the ions' polarisation beyond it. The motion and its forces are only those within the cell. By the forces that set off that motion, the phonons' mean energy is 84 meV, and so the Huang–Rhys factor is 9.2. That makes the band 0.60 eV wide at half its height in the cold, and 0.62 eV at 300 K. The two states' parabolas cross 9.4 eV up, which is the classical barrier to capture without light. Any error in HSE06's gap passes into these energies. This capture is at the level (+1/0), 6.16 eV above the valence-band top and 1.00 eV below the conduction-band bottom. That isn't among the levels above, since the state at a charge of 0 misses being stable by 0.26 eV where it comes nearest. In that state the electron traps itself. It is shared by two Tm, which close from 3.70 to 3.52 Å and hold 33% of its orbital each.", "With the Fermi level at the valence-band top, the formation energy is 4.91 eV at a charge of 0. By these runs that charge is never stable.", "Cl₂ and O₂ are taken as no richer than at 1000 K and 1 bar, and all else is at 0 K. With the Fermi level less than 1.26 eV above the valence-band top its energy is below zero, so it would form until it had pushed the Fermi level back.", "Only the nearest neighbours are listed, so longer bonds may be left out. HSE06 often makes so wide a gap too narrow, by a few tenths of an eV or, in the widest, by over 2 eV, so levels may lie further from one edge or both than is given, and one just inside the true gap may be missed. The edges' error also passes into the formation energies of charged states, and of those with a shallow or localised carrier."]}, "run_times": {"this_property": ["Our DFT code, r²SCAN single point, 6 runs: from 36 s (160 atoms, 1 k-point, charged cell) to 2.0 min (160 atoms, 1 k-point) on 16 vCPUs (Intel Xeon), summing to 7.3 min.", "Our DFT code, HSE06 single point with band energies (80 atoms, 8 k-points, bands at 2 k-points): 10 min on 32 vCPUs (Intel Xeon).", "Our DFT code, r²SCAN single point with band energies, 2 runs (80 atoms, 32 k-points): 40 s (bands at 4 k-points) and 59 s (bands at 12 k-points) on 16 vCPUs (Intel Xeon).", "Our DFT code, r²SCAN DFPT Γ-point phonons, permittivity and Born charges with their ground state (80 atoms, 12 k-points): 76 min on 16 vCPUs (Intel Xeon).", "pydefect, finite-size charge corrections, 16 runs: 3 to 7 s each on 4 vCPUs, summing to 57 s.", "Its runs, timed or not, include those on the perfect crystal, and any on an element, but not those behind its hull of competing phases."]}}